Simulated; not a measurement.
{"formula": "C5H5NICl", "space_group": "P2_1/m", "property": "refractive index and optical absorption", "method": {"name": "r²SCAN+rVV10 by independent particles, moved to HSE06's gap, without excitons, local fields, phonons or spin–orbit coupling", "program": "dft", "known_error": "In our tests on three crystals of molecules or rare-gas atoms the refractive index was 6 to 9% too high, partly because their relaxed cells are denser than the measured ones."}, "notes": ["Local fields, which are strong in a molecule or a molecular ion, would lower the index most along its bonds, and can halve the birefringence. If p, d or f levels of I form a band edge, spin–orbit coupling mixes them, which can brighten a weak or forbidden transition, though not one that parity forbids.", "The onsets rest on HSE06's gap, which is too narrow in such crystals, and leave out excitons, which lower a real edge and so take back much of that error, or reverse it. In our two tests, that gap lay 0.3 and 0.4 eV above the measured edge of absorption.", "Coordinates of k are in the reciprocal axes of the conventional cell.", "The remaining notes are on the crystal's structure and ground state.", "In a crystal of molecules, the gap in r²SCAN+rVV10 was typically 35 to 45% narrower than by G₀W₀ in our tests.", "With spin–orbit coupling a gap in r²SCAN+rVV10 is usually too narrow, so it needn't be nearer the real one than the gap without."], "caution": "Some of these results are doubtful; see the notes after them.", "structure": {"cell": {"a": 6.862, "b": 6.346, "c": 8.473, "beta": 102.84}, "sites": [["C", "2e", 0.0245, 0.25, 0.4434], ["C", "2e", 0.0438, 0.25, 0.167], ["C", "2e", 0.1409, 0.25, 0.328], ["C", "2e", 0.7288, 0.25, 0.2342], ["C", "2e", 0.8173, 0.25, 0.3971], ["H", "2e", 0.1002, 0.25, 0.5704], ["H", "2e", 0.3023, 0.25, 0.3626], ["H", "2e", 0.5696, 0.25, 0.1846], ["H", "2e", 0.7251, 0.25, 0.4858], ["H", "2e", 0.7691, 0.25, 0.0025], ["N", "2e", 0.8431, 0.25, 0.1249], ["I", "2e", 0.5308, 0.25, 0.7524], ["Cl", "2e", 0.1671, 0.25, 0.0127]], "relaxed_in": "r²SCAN+rVV10", "starting_structure": "a measured one from the Crystallography Open Database"}, "values": {"refractive_index_at_long_wavelengths": 1.88, "electronic_permittivity": 3.54, "refractive_index_at_589_nm": 1.97, "refractive_index_at_589_nm_by_polarisation": {"along b": 1.78, "at 32° from c": 1.98, "at 19° from a": 2.14}, "birefringence_at_long_wavelengths": 0.324, "birefringence_at_589_nm": 0.366, "abbe_number": 10, "onset_of_direct_absorption_at_1_per_μm_eV": 3.11, "onset_above_band_gap_eV": 0.05, "onset_of_direct_absorption_at_10_per_μm_eV": 3.2, "direct_absorption_at_589_nm_per_μm": 0, "efficiency_of_an_ideal_solar_cell_0.5_μm_thick_by_direct_absorption_percent": 3.4}, "ground_state": {"method": "r²SCAN+rVV10", "program": "dft", "energy_above_hull_meV_per_atom": 253, "magnetic_order": "none"}, "notes_on_the_results": {"notes": ["Every transition is moved up by 0.68 eV, which makes the least direct gap 3.09 eV, as in HSE06. The band gap in HSE06 is 3.06 eV, and without phonons nothing is absorbed between the two.", "The transition across r²SCAN+rVV10's least direct gap, at the zone-boundary point k = (0.5, 0, 0), is forbidden or nearly so: its Kane energy 2|p|²/m is under 0.01 eV. The first transition at that point whose mean Kane energy is 1 eV or more lies 2.07 eV higher.", "The polarisations' onsets lie close together: their spread, from where one reaches 1 per μm to where all do, is 0.06 eV.", "Up to 10 eV, the mean ε₂, smoothed by 0.1 eV, has 5 peaks, of which the lowest in energy and the most prominent are 3.2 at 3.3 eV, 4.5 at 5.1 eV, 5.4 at 5.9 eV and 4.0 at 7.3 eV.", "Sunlight (AM1.5G) offers 1.6 mA/cm² above the band gap of 3.06 eV, of which a film 500 nm thick on a mirror, with no reflection at its front, absorbs 1.3. With only the radiative loss of a perfect absorber with that gap, a film's efficiency would be 3.4%.", "Spin–orbit coupling, which is left out, narrows the least direct gap by 0.23 eV, and may move the onsets by as much.", "The remaining notes are on the crystal's structure and ground state.", "Its volume ends 5% smaller than in the measured structure from which it began. The calculation leaves out thermal and zero-point expansion.", "Another structure of this formula, in space group P-1, made of separate C₅H₅NCl and I groups whose atoms are bonded differently, lies 9 meV per atom below the crystal."]}, "run_times": {"this_property": ["HSE06 single point with band energies (26 atoms, 30 k-points, bands at 8 k-points): 33 s on 16 vCPUs (Intel Xeon).", "r²SCAN+rVV10 single point with independent-particle optics (26 atoms, 48 k-points, 132 bands, k·p interpolation between the k-points): 35 s on 16 vCPUs (Intel Xeon).", "r²SCAN+rVV10 single point with independent-particle optics (26 atoms, 48 k-points, 1 k-point for the optics, 37 empty bands): 20 s on 16 vCPUs (Intel Xeon).", "Together these used 23 vCPU-minutes."]}}